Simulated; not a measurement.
{"formula": "SrLaMnNbO6", "space_group": "Pc", "property": "effective masses", "method": {"name": "r²SCAN+U without spin–orbit coupling or phonons, as the bare bands' conductivity masses, averaged over each edge's carriers at 300 K", "program": "The DFT code and BoltzTraP2 26.3.1"}, "notes": ["A carrier's mass is the harmonic mean over directions.", "The distance to the next band is the least at one k-point, among the states within 0.1 eV of the edge.", "The masses are averaged over magnetic domains.", "The moments are held in their order, which a real crystal may have lost at 300 K. Another order, even of nearly the same energy, can halve or double a heavy mass.", "These masses can depend strongly on the U, and with the same U two codes differed by a quarter in one of our tests. Real carriers in such a crystal may hop as small polarons, which are left out.", "The remaining notes are on the crystal's structure and ground state.", "In our tests on oxides of divalent Mn or Ni, the gap in r²SCAN with a U was mostly too narrow, by up to 1.8 eV.", "r²SCAN+U can choose the wrong magnetic order, or give one to a crystal that really has none."], "caution": "Some of these results are doubtful; see the notes after them.", "structure": {"cell": {"a": 5.677, "b": 5.791, "c": 9.856, "beta": 125.14}, "sites": [["Sr", "2a", 0, 0.213, 0], ["La", "2a", 0.4795, 0.298, 0.4974], ["Mn", "2a", 0.2411, 0.2454, 0.7497], ["Nb", "2a", 0.7423, 0.2465, 0.2502], ["O", "2a", 0.0763, 0.0562, 0.2983], ["O", "2a", 0.4302, 0.4509, 0.2134], ["O", "2a", 0.5091, 0.0391, 0.7026], ["O", "2a", 0.5792, 0.2791, 0.0122], ["O", "2a", 0.8869, 0.2251, 0.4903], ["O", "2a", 0.994, 0.4798, 0.7977]], "relaxed_in": "r²SCAN+U (U = 1.7 eV on Mn)", "starting_structure": "a calculated one from the Materials Project"}, "values": {"electron_mass_mₑ": 4.4, "electron_masses_by_direction_mₑ": {"along b": 3.8, "at 14° from the normal to the ab plane": 4.3, "at 14° from a": 5.6}, "electron_density_of_states_mass_mₑ": 3.7, "effective_density_of_conduction_states_at_300_K_per_cm3": 1.8e+20, "distance_to_the_next_conduction_band_of_its_spin_eV": 0.01, "hole_mass_mₑ": 7.1, "hole_masses_by_direction_mₑ": {"at 4° from [10−1]": 5.3, "at 23° from the normal to the bc plane": 6.6, "along b": 12}, "hole_density_of_states_mass_mₑ": 9.4, "effective_density_of_valence_states_at_300_K_per_cm3": 7.2e+20, "distance_to_the_next_valence_band_of_its_spin_eV": 0.0}, "ground_state": {"method": "r²SCAN+U", "program": "dft", "energy_above_hull_meV_per_atom": 0, "magnetic_order": "antiferromagnetic"}, "notes_on_the_results": {"notes": ["The magnetic cell is twice as large as the crystal's primitive cell. That folds the bands, so the next band can be the same one, brought from another wavevector."], "on_the_method": {"known_error": "We have no test on magnets or on bands as narrow as its electrons' and holes', whose masses depend strongly on the functional and the U, and whose real carriers often hop as small polarons."}}, "run_times": {"this_property": ["r²SCAN+U single point with band energies, 5 runs (40 atoms, 96 k-points, spin-polarised): from 5.9 min (bands at 61 k-points) to 13 min (bands at 320 k-points) on 16 vCPUs (AMD EPYC), summing to 45 min.", "BoltzTraP2, band interpolation and Boltzmann transport (40 atoms, 26 bands, 456 irreducible k-points): 15 s on 4 vCPUs (AMD EPYC).", "Together these used 12 vCPU-hours."]}}